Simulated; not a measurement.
{"formula": "La3InAl", "space_group": "Cmcm", "property": "orbital make-up of the electronic states", "method": {"name": "r²SCAN, with Löwdin's projections of the states", "program": "our DFT code", "known_error": "In our tests on 61 crystals, our DFT code and VASP agreed within 0.05 eV on a centre and 1 point on a share nine times in ten, but another choice of orbitals often changes a share by 10 to 60% of itself, and typically moves a centre by 0.1 eV, or by 0.3 for an early metal's d and 0.7 for a metal's p."}, "notes": ["Our DFT code projects the states on free atoms' orbitals, made orthogonal by Löwdin's method, and our own script averages over energy, so counts and shares are approximate.", "A shell's centre is the mean energy of the middle 80% of its filled states, over all its element's atoms, and its marks are the means around their 10% and 90% points. Its count includes its share of the bonds, so a formally empty shell has one too.", "Energies are from the Fermi level, and states are counted down to −12 eV, or −17 for La 5d, In 5s, In 5p and Al 3p. A shell may have gaps between its marks, so its centre is a mean and needn't be a level. Weight in a distant band can pull a mark far out, and the centre too.", "Densities of states are of both spins, and are converged to about 5%, except beside narrow peaks and in dips. Those at the Fermi level are averaged over about 0.1 eV, so beside a steep edge they take in its tail.", "The rest of the states lies in shells that aren't named, such as most elements' outer s, or in no orbital, as between the atoms. Most metals' empty p shells aren't projected on, so their neighbours' counts and shares take in part of that weight.", "The d shell of La is wide enough to take in part of the neighbours' states, so its weight in the filled states and at the Fermi level can be too high.", "The f shell of La is empty in the free atom, so its count is mixed in from other states, and its weight in the filled states and at the Fermi level depends much on the projection.", "These states are calculated without spin–orbit coupling, which would split In 5p.", "The remaining notes are on the crystal's structure and ground state.", "r²SCAN can give a metal moments that are too large, or that the real one lacks, and can choose the wrong order."], "values": {"filled_shells": {"La 5d": {"electrons_per_atom": 2.2, "centre_eV": -1.47, "lower_mark_eV": -4.5, "upper_mark_eV": -0.3}, "La 4f": {"electrons_per_atom": 0.1, "centre_eV": -0.82, "lower_mark_eV": -2.6, "upper_mark_eV": -0.1}, "In 5s": {"electrons_per_atom": 1.2, "centre_eV": -5.45, "lower_mark_eV": -6.1, "upper_mark_eV": -3.8}, "In 5p": {"electrons_per_atom": 1.9, "centre_eV": -1.51, "lower_mark_eV": -3.2, "upper_mark_eV": -0.4}, "Al 3p": {"electrons_per_atom": 1.9, "centre_eV": -1.42, "lower_mark_eV": -2.9, "upper_mark_eV": -0.3}}, "states_at_the_fermi_level_per_eV_per_atom": 0.57, "mean_states_per_eV_per_atom_in_ranges_from_the_fermi_level": {"−1.5 to 0 eV": 0.9, "−0.3 to 0 eV": 0.77, "0 to 0.3 eV": 0.57, "0 to 1.5 eV": 1.26}, "shares_at_the_fermi_level_percent": {"La 5d": 53, "Al 3p": 14, "In 5p": 12, "La 4f": 9, "In 5s": 2, "the rest": 10}, "states_at_the_fermi_level_per_eV_per_atom_of_its_element": {"La 5d": 0.51, "La 4f": 0.085, "In 5s": 0.044, "In 5p": 0.35, "Al 3p": 0.39}}, "structure": {"cell": {"a": 5.634, "b": 19.764, "c": 5.646}, "sites": [["La", "4c", 0, 0.0617, 0.25], ["La", "4c", 0, 0.2495, 0.25], ["La", "4c", 0, 0.4357, 0.25], ["In", "4c", 0, 0.6538, 0.25], ["Al", "4c", 0, 0.8466, 0.25]], "relaxed_in": "r²SCAN", "starting_structure": "a calculated one from the Alexandria database"}, "ground_state": {"method": "r²SCAN", "program": "our DFT code", "energy_above_hull_meV_per_atom": 92, "magnetic_order": "antiferromagnetic"}, "notes_on_the_results": {"notes": ["Within 1.5 eV of the Fermi level the density of states, per eV and atom and averaged over about 0.1 eV, is highest (1.92) at the upper end of that range. Within 1.5 eV of the Fermi level it is lowest (0.54) at +0.10 eV."]}, "run_times": {"this_property": ["Our DFT code, r²SCAN single point with density of states (20 atoms, 112 k-points, 504-point k-mesh for the density of states, spin-polarised): 10 min on 16 vCPUs (AMD EPYC)."]}}